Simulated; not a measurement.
{"formula": "Ca4CoO6", "space_group": "R-3c", "property": "phonon spectrum", "method": {"name": "harmonic phonons by finite displacements in r²SCAN+U", "program": "The DFT code for the forces and phonopy 4.13 for the interpolation, with our own scripts for the force constants and sums", "known_error": "In our tests of r²SCAN on magnetic insulators, mostly with a U, the highest optical frequency at Γ, without any longitudinal shift, was typically 1% from the measured one and at worst 35% (17 crystals), and the entropy, which lacks the spins' part, up to 22% too low (4)."}, "notes": ["The force constants are from frozen waves at 6 distinct wavevectors, on a superlattice that is at least 12 Å across.", "Its magnetic state has less symmetry than its space group, as has any distortion that comes with it, which can split modes, and where it makes two kinds of one named point, the softer is listed.", "The LO–TO splitting is from Born charges and ε∞ found by perturbation theory with PBEsol+U, on the crystal as relaxed in PBEsol+U, with a U of 3.32 eV on Co, so the longitudinal modes and the highest frequency are less sure than the rest.", "The optical frequencies at Γ are without the shift of the longitudinal modes.", "The sums over the modes are given whether or not the crystal survives to each temperature, and leave out anharmonicity, thermal expansion and the spins' part.", "An instability between the calculated wavevectors could be missed, as could a weak one to a uniform strain.", "The Debye temperature is that of a Debye spectrum with the same mean frequency, and can lie far from the usual one, which rests on the sound waves.", "The dispersion's lines are in the reciprocal axes of the conventional cell, and run from Γ up to the wave that doubles the primitive cell. A point with * is interpolated, which is least sure for the lowest branches, and can make a real mode imaginary. At ζ = 0 the longitudinal modes have their shift for that direction. The moments make some equivalent directions unlike. Each line is only one of those, and its indices don't say which.", "Wavevectors q are in the reciprocal axes of the conventional cell.", "The remaining notes are on the crystal's structure and ground state.", "In our tests on oxides, the gap in r²SCAN with a U missed measured ones by 0.5 eV on average, and was about as often too wide as too narrow.", "r²SCAN+U can choose the wrong magnetic order, or give one to a crystal that really has none."], "caution": "Some of these results are doubtful; see the notes after them.", "values": {"has_imaginary_modes": false, "highest_frequency_cm-1": 611, "optical_frequencies_at_gamma_cm-1": [116, 118, 158, 160, 162, 170, 172, 175, 187, 194, 195, 204, 209, 211, 220, 228, 234, 240, 242, 244, 253, 256, 257, 258, 258, 270, 273, 289, 291, 294, 332, 337, 340, 343, 344, 379, 383, 391, 393, 407, 409, 410, 411, 416, 430, 441, 448, 453, 455, 464, 478, 482, 483, 486, 505, 509, 511, 512, 539, 546, 546, 569, 585], "highest_longitudinal_frequency_at_gamma_cm-1": 611, "frequencies_at_zone_boundary_cm-1": {"q = (1/2, 0, 1/2)": [88, 90, 109, 110, 158, 160, 166, 169, 170, 174, 181, 181, 187, 188, 189, 192, 205, 209, 214, 218, 234, 235, 245, 251, 251, 252, 255, 270, 286, 287, 298, 300, 315, 318, 325, 326, 362, 363, 377, 383, 387, 392, 397, 406, 420, 426, 427, 433, 438, 443, 446, 453, 461, 470, 476, 479, 513, 515, 522, 524, 529, 531, 578, 578, 596, 597], "q = (0, 1/2, 1)": [107, 108, 134, 138, 140, 144, 151, 161, 163, 171, 176, 192, 193, 203, 207, 207, 211, 213, 215, 217, 231, 243, 246, 249, 255, 261, 262, 275, 278, 280, 285, 287, 298, 308, 321, 333, 351, 356, 368, 372, 381, 386, 390, 406, 410, 424, 429, 432, 432, 443, 446, 451, 473, 476, 478, 489, 516, 518, 519, 527, 539, 542, 573, 581, 595, 607], "q = (0, 0, 3/2)": [141, 141, 149, 149, 153, 153, 165, 165, 168, 168, 175, 175, 185, 185, 190, 190, 200, 200, 237, 237, 240, 240, 245, 245, 250, 250, 251, 251, 292, 292, 293, 293, 306, 306, 332, 332, 358, 358, 359, 359, 373, 373, 395, 395, 404, 404, 434, 434, 442, 442, 451, 451, 455, 455, 470, 470, 506, 506, 568, 568, 574, 574, 577, 577, 579, 579]}, "dispersion_cm-1": {"(ζ, 0, 0)": {"ζ = 0": [0, 0, 0, 116, 118, 159, 160, 170, 172, 172, 175, 187, 194, 195, 204, 211, 219, 220, 228, 234, 240, 242, 244, 253, 256, 257, 258, 268, 271, 289, 290, 294, 329, 336, 340, 341, 343, 344, 380, 383, 391, 394, 407, 409, 410, 411, 416, 430, 443, 453, 453, 455, 465, 478, 482, 486, 505, 509, 511, 512, 530, 543, 546, 569, 585, 599], "ζ = 3/4*": [113, 116, 122, 122, 154, 154, 160, 161, 163, 169, 173, 177, 183, 192, 200, 202, 206, 217, 226, 227, 233, 238, 248, 251, 253, 259, 262, 266, 275, 286, 291, 293, 311, 315, 324, 339, 349, 351, 361, 374, 383, 388, 393, 402, 403, 412, 428, 435, 438, 445, 449, 459, 463, 465, 477, 480, 511, 515, 526, 538, 548, 559, 571, 582, 596, 599], "ζ = 3/2": [108, 109, 134, 137, 145, 145, 153, 155, 166, 168, 176, 189, 195, 200, 205, 206, 210, 216, 217, 220, 240, 243, 246, 247, 253, 259, 263, 273, 277, 282, 286, 287, 309, 310, 319, 329, 350, 351, 358, 381, 386, 387, 399, 403, 404, 425, 427, 429, 430, 441, 448, 452, 476, 478, 482, 486, 516, 517, 523, 523, 543, 546, 572, 583, 593, 607]}, "(ζ, ζ, 0)": {"ζ = 0": [0, 0, 0, 116, 118, 158, 160, 170, 172, 173, 175, 187, 194, 195, 204, 211, 219, 220, 228, 234, 240, 242, 244, 253, 256, 257, 258, 268, 270, 289, 291, 294, 329, 337, 340, 342, 343, 344, 379, 383, 391, 395, 407, 409, 410, 411, 416, 430, 441, 453, 454, 455, 464, 478, 482, 486, 505, 509, 511, 512, 531, 544, 546, 569, 585, 598], "ζ = 1/3*": [87, 97, 112, 140, 140, 149, 159, 163, 170, 173, 178, 183, 186, 190, 196, 206, 210, 213, 223, 228, 234, 239, 244, 248, 256, 257, 262, 266, 274, 288, 292, 295, 307, 313, 327, 337, 347, 355, 371, 382, 382, 389, 390, 406, 411, 422, 427, 432, 433, 445, 447, 460, 461, 471, 487, 487, 512, 513, 520, 528, 530, 548, 572, 580, 586, 606], "ζ = 1/2": [107, 108, 134, 138, 140, 144, 151, 161, 163, 171, 176, 192, 193, 203, 207, 207, 211, 213, 215, 217, 231, 243, 246, 249, 255, 261, 262, 275, 278, 280, 285, 287, 298, 308, 321, 333, 351, 356, 368, 372, 381, 386, 390, 406, 410, 424, 429, 432, 432, 443, 446, 451, 473, 476, 478, 489, 516, 518, 519, 527, 539, 542, 573, 581, 595, 607]}, "(0, 0, ζ)": {"ζ = 0": [0, 0, 0, 116, 118, 158, 160, 162, 170, 172, 175, 190, 195, 195, 209, 211, 220, 221, 227, 234, 240, 242, 244, 253, 256, 257, 258, 258, 270, 273, 289, 291, 294, 332, 340, 343, 344, 379, 383, 391, 393, 398, 407, 409, 410, 411, 416, 430, 443, 448, 453, 455, 477, 478, 482, 483, 505, 509, 511, 512, 539, 546, 546, 569, 585, 611], "ζ = 3/4*": [93, 95, 133, 137, 140, 147, 158, 161, 166, 171, 173, 173, 185, 185, 198, 205, 211, 216, 225, 232, 237, 241, 242, 252, 255, 258, 259, 265, 273, 290, 296, 300, 305, 324, 329, 333, 349, 352, 374, 375, 383, 387, 400, 402, 405, 406, 429, 434, 443, 446, 450, 455, 471, 473, 476, 479, 512, 515, 519, 522, 535, 575, 575, 577, 582, 608], "ζ = 3/2": [141, 141, 149, 149, 153, 153, 165, 165, 168, 168, 175, 175, 185, 185, 190, 190, 200, 200, 237, 237, 240, 240, 245, 245, 250, 250, 251, 251, 292, 292, 293, 293, 306, 306, 332, 332, 358, 358, 359, 359, 373, 373, 395, 395, 404, 404, 434, 434, 442, 442, 451, 451, 455, 455, 470, 470, 506, 506, 568, 568, 574, 574, 577, 577, 579, 579]}}, "density_of_states": {"bin_width_cm-1": 40, "percent_of_modes": [0, 1, 3, 6, 12, 11, 11, 7, 6, 8, 9, 9, 5, 5, 5, 1]}, "mean_frequency_cm-1": 330, "mean_frequency_by_element_cm-1": {"Ca": 229, "Co": 338, "O": 395}, "debye_temperature_of_the_mean_frequency_K": 632, "widest_gap_cm-1": 0, "zero_point_energy_meV_per_atom": 61.3, "vibrational_free_energy_meV_per_atom": {"50 K": 61, "100 K": 60, "200 K": 52, "298 K": 37, "600 K": -48, "1000 K": -217}, "vibrational_entropy_J_per_K_mol_atoms": {"50 K": 0.6, "100 K": 3.5, "200 K": 11.5, "298 K": 18.8, "600 K": 34.2, "1000 K": 46.4}, "isochoric_heat_capacity_J_per_K_mol_atoms": {"50 K": 1.8, "100 K": 7.4, "200 K": 15.9, "298 K": 19.9, "600 K": 23.5, "1000 K": 24.4}, "isochoric_specific_heat_at_298_K_J_per_g_K": 0.695, "mean_on_site_force_constant_N_per_m": {"Ca": 143, "Co": 479, "O": 162}, "rms_displacement_along_one_axis_at_298_K_Å": {"Ca": 0.076, "Co": 0.056, "O": 0.079}, "rms_displacement_along_one_axis_at_0_K_Å": {"Ca": 0.046, "Co": 0.034, "O": 0.056}, "rms_displacement_by_axis_at_298_K_Å": {"Ca": {"c": 0.074, "perpendicular to c": 0.077}, "Co": {"c": 0.053, "perpendicular to c": 0.057}, "O": {"c": 0.075, "perpendicular to c": 0.081}}}, "structure": {"cell": {"a": 9.114, "c": 11.065}, "sites": [["Ca", "6a", 0, 0, 0.25], ["Ca", "18e", 0.369, 0, 0.25], ["Co", "6b", 0, 0, 0], ["O", "36f", 0.0293, 0.1846, 0.4003]], "relaxed_in": "r²SCAN+U (U = 2.3 eV on Co)", "starting_structure": "a calculated one from the Alexandria database"}, "ground_state": {"method": "r²SCAN+U", "program": "dft", "energy_above_hull_meV_per_atom": 20, "magnetic_order": "antiferromagnetic"}, "notes_on_the_results": {"notes": ["The zone's boundary is listed only where a wave doubles the cell. The softest mode there has 62% of its kinetic energy on Ca, 26% on O and 11% on Co, and moves the atoms mostly perpendicular to c. Ca moves furthest.", "The spectrum has no gap wider than 6 cm⁻¹.", "The forces are those of its calculated antiferromagnetic order at 0 K.", "Its d or f orbitals are ordered, and how its modes split depends on which of their states the search found."]}, "run_times": {"this_property": ["r²SCAN+U single point, 161 runs (spin-polarised): from 36 s (22 atoms, 128 k-points) to 3.9 min (44 atoms, 64 k-points) on 16 vCPUs (AMD EPYC), summing to 5.6 h.", "PBEsol+U single point, 4 runs (22 atoms, spin-polarised): from 12 s (24 k-points, light settings) to 30 s (32 k-points) on 4 vCPUs (AMD EPYC), summing to 83 s.", "PBEsol+U search for the lowest filling of the orbitals, 2 runs (22 atoms, 12 k-points, spin-polarised, light settings): 17 to 91 s each on 4 vCPUs (AMD EPYC).", "PBEsol+U relaxation, 2 runs (22 atoms, spin-polarised): 18 s (32 k-points, 7 steps) and 35 s (144 k-points, 2 steps) on 16 vCPUs (AMD EPYC).", "PBEsol+U single point with band energies, 2 runs (22 atoms, 144 k-points, spin-polarised): 27 s (bands at 7 k-points) and 40 s (bands at 146 k-points) on 16 vCPUs (AMD EPYC).", "PBEsol+U DFPT permittivity and Born charges with their ground state (22 atoms, 96 k-points, further k-points of its own for the field's response, spin-polarised): 4.9 min on 16 vCPUs (AMD EPYC).", "phonopy, phonon spectrum and thermal properties from given force constants (22 atoms): 20 s on 4 vCPUs (Intel Xeon).", "phonopy, phonon density of states from given force constants (22 atoms): 7 s on 4 vCPUs (Intel Xeon).", "phonopy, phonon dispersion from given force constants (22 atoms): 2 s on 4 vCPUs (Intel Xeon).", "Together these used 92 vCPU-hours."]}}